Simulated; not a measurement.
{"stack_from_the_bottom_up": "Mo(110) | about 7.5 F atoms per nm² | Mo(110)", "subject": "The electrical resistance and the adhesion of a join that holds foreign atoms, such as an etch, a precursor or the air leaves, as at the floor of a via in a chip's wiring.", "series": ["Conductors on both sides of about 7.5 F atoms per nm² (what changes is the conductor)", "Mo(110) | about 7.5 F atoms per nm² | another conductor (what changes is that conductor, and with it the match of the lattices)", "F between two crystals of Mo(110) (what changes is its amount)", "About 7.5 foreign atoms per nm² between two crystals of Mo(110) (what changes is their element)"], "method": {"structure": "Plane-wave PAW r²SCAN in our DFT code, at 0 K, with a smooth cutoff centred on 570 eV and no spin–orbit coupling. The slab has 82 atoms and 56 Å², with vacuum beyond it and a dipole correction. Its crystals share one plane lattice, at which each bulk was relaxed along the normal. Each lead's outer planes keep that bulk's spacing, and the upper ones move as one block. The rest was relaxed with 14 k-points in the plane and 0.2 eV of Gaussian smearing, without spin.", "search": "The learned potentials PET-MAD-XS and PET-MAD proposed forms, in 1,215 relaxations and short anneals. Those varied each crystal's translation and twin, the foreign atoms' places, and the number of each lead's atoms at its face (by whole formula units), which come from or go to its bulk. 4 of 4 independent searches ended within 0.01 J/m² of PET-MAD's lowest. r²SCAN relaxed 13 forms, and the lowest that kept both leads' crystals whole is given. The faces, their orientation and the repeat were chosen, and the foreign atoms were kept at the join and from forming a gas's molecules, so their loss wasn't tried.", "resistance": "Landauer transmission at zero bias between two semi-infinite perfect crystals, from plane-wave PAW DFT in our DFT code, in r²SCAN, PBEsol and LAK (the meta-GGA of Lebeda, Aschebrock and Kümmel), all on one structure. The junction's potential comes from a slab of 162 atoms, with about 15 Å or more of each crystal, k-points that span 38 Å or more, a Gaussian smearing of 0.1 eV and no search for lower electronic states. Each crystal's potential comes from a bulk run of its own. The plane waves fade out smoothly around 570 eV in r²SCAN, 510 eV in PBEsol and 570 eV in LAK. The conductance per area, G, is averaged over the electrons' energies at 300 K, with the atoms at rest, and is summed over 100 inequivalent k-points in r²SCAN, on a fixed mesh of 14×14. With G₁ and G₂ the perfect crystals' ballistic conductances, the specific resistance is 1/G − (1/G₁ + 1/G₂)/2, a formula that takes the arriving electrons' directions to be randomised. 1 fΩ m² is 10⁻¹⁵ Ω m².", "adhesion": "The work of separation is the least that was found for a cut at the join, with the foreign atoms free to take any place on either face, so a fast crack may need more. The leads' atoms only relax after each such move, though that can rebuild a face. None comes from or goes to the bulk on parting, so the faces keep any vacancies of the join. The potentials relaxed 703 partings, and r²SCAN their best 6. Those came from two independent searches, whose works agreed within 0.01 J/m². They tried other places for the foreign atoms only in cuts that ran among them or within about a plane of the nearest, though then from any depth, and only relaxed the other cuts. Each half keeps the stack's plane lattice, and was shaken and relaxed by r²SCAN, with no other search for reconstructions. The energies are single points with 32 k-points and 0.15 eV of smearing, extrapolated to none, each with a search for lower electronic states, which tries other magnetic orders in r²SCAN only. PBEsol and RPBE use r²SCAN's structures, scaled evenly to their own mean volume of the two leads."}, "checks_and_errors": {"resistance": "This method missed its lab check. On sharp joins of 27 pairs of elemental metals, the main method differed from the resistances measured in cold, mostly sputtered multilayers by a factor of 1.8 on average, with 16 too high, and several off by over threefold. A magnet counted by a quarter of the sum of its two spins' resistances. Without the 4 pairs that mix most in those samples the mean factor was 1.6. Where two pairs' measurements differ by over 75%, it ordered them rightly 83% of the time. Through a layer of h-BN it was many orders of magnitude under the one measurement, whose transferred sheet may not have been in clean contact. We found no usable measurement for a conducting liner, a residue or a compound's join. As a second code, SIESTA with TBtrans repeated 88 of our smaller junctions in PBEsol, on the same structures and by the same formula. Of those, 53 had a liner or residue, and 81 were drawn at random. It gave no result on 2 more. It hadn't finished 2 more. Our DFT code's whole resistance differed from SIESTA's by a median 1.9%, and by at most 17%.", "adhesion": "Works of adhesion missed our lab check, on 12 similar pairs, nearly all with Cu. Clean cells at 0 K differed from the measurements, most of which were made hot, by 99% of their size on average (10 too high).", "our_tests_of_these_stacks": "In 12 stacks, longer leads with refined k-points moved the resistance by under 4%, but by 9% through graphene. In eight, denser k-points moved the work by under 1%. The structure is far less sure. Nearly tied forms have differed twofold in resistance. In ten such joins a repeat of 1.6 to 2 times the area, with nearly the same amount, changed the resistance by a median 11% and by up to 33%. It changed the work by a median 11% and by up to 43%, except that the weakest join's doubled. Those changes include any misses of the searches. In 12 drawn at random, a search of twice the effort from another seed ended over 0.01 J/m² lower twice and higher twice, by up to 0.09 J/m² (about 4% of a typical work). ", "limits": "A join with foreign atoms is in the lowest form that was found with the conductors' faces free to rearrange, and not as a process would leave it. Leads of one conductor are aligned or twinned, so their clean join has no ordinary grain boundary and little or no resistance, whereas two conductors' has its own. The repeat is too small for wide islands. Semilocal functionals can make an oxide or a halide conduct too well."}, "layers_in_r²SCAN": {"lower Mo": {"crystal": "bcc", "surface_cells": 8, "principal_strains_in_the_plane_percent": [0.0, 0.0], "strain_along_the_normal_percent": 0.0}, "F": {"atoms": {"F": 4}, "atoms_per_nm2": 7.1, "range_of_their_heights_A": 0.0}, "upper Mo": {"crystal": "bcc", "surface_cells": 8, "principal_strains_in_the_plane_percent": [0.0, 0.0], "strain_along_the_normal_percent": 0.0, "least_angle_between_its_closest_rows_and_those_of_the_crystal_below_deg": 0}, "the_conductor's_atoms_at_the_join_beyond_two_perfect_faces": -2}, "resistance": {"by_method": {"r²SCAN": {"specific_resistance_fOhm_m2": 0.757, "conductance_per_fOhm_m2": 0.6172, "perfect_crystal's_ballistic_conductance_per_fOhm_m2": 1.16, "percent_of_channels_reflected": 46.7, "change_in_the_resistance_on_every_other_k_point_percent": 1.2}, "PBEsol": {"specific_resistance_fOhm_m2": 0.71, "conductance_per_fOhm_m2": 0.646, "perfect_crystal's_ballistic_conductance_per_fOhm_m2": 1.19, "percent_of_channels_reflected": 45.9, "change_in_the_resistance_on_every_other_k_point_percent": 2.2}, "LAK": {"specific_resistance_fOhm_m2": 0.813, "conductance_per_fOhm_m2": 0.5853, "perfect_crystal's_ballistic_conductance_per_fOhm_m2": 1.12, "percent_of_channels_reflected": 47.6, "change_in_the_resistance_on_every_other_k_point_percent": 0.4}}, "range_across_methods_as_percent_of_their_mean": 13.5, "what_it_adds_to_a_via_of_10_by_10_nm_in_r²SCAN_ohm": 7.57}, "adhesion": {"the weakest cut": {"work_of_separation_J_m2": {"r²SCAN": 2.44, "PBEsol": 2.57, "RPBE": 1.62}, "F_atoms_on_each_half": {"lower": 0, "upper": 4}, "outer_layers_of_each_relaxed_half_ending_at_its_face": {"lower": "8 Mo / 8 Mo", "upper": "8 Mo / 6 Mo / 4 F"}, "work_functions_of_the_parted_faces_in_r²SCAN_eV": {"lower half": 4.52, "upper half": 5.19}}}, "other_low_forms": [{"r²SCAN_energy_over_the_given_form_J_m2": 0.098, "r²SCAN_specific_resistance_fOhm_m2": 0.729}, {"r²SCAN_energy_over_the_given_form_J_m2": 0.103, "the_conductor's_atoms_at_the_join_beyond_two_perfect_faces": -1, "r²SCAN_specific_resistance_fOhm_m2": 0.788}], "with_copper_for_comparison": {"Cu(111) | about 7.5 F atoms per nm² | Cu(111)": {"specific_resistance_fOhm_m2": {"r²SCAN": 1.11, "PBEsol": 1.05, "LAK": 1.14}, "work_of_separation_J_m2": {"r²SCAN": 1.47, "PBEsol": 1.47, "RPBE": 0.62}, "notes": ["On parting, 1 Cu of the leads moved by over 1 Å (up to 2.7), and the work includes whatever that rebuilding gains."]}}, "bonds_and_charges_in_r²SCAN": {"F": {"its_atoms": {"F": {"atoms": 4, "mean_bader_charge_e": -0.77}}, "their_neighbours": {"F-F": {"shortest_A": 2.34}, "F-Mo": {"shortest_A": 2.08, "within_2.42_A": {"for_each_atom": 4.0, "mean_A": 2.28}}}, "the_leads'_atoms_within_its_range_of_heights": {"Mo": {"atoms": 6, "mean_bader_charge_e": 0.27}}, "the_leads'_atoms_that_it_touches_beyond_that_range": {"Mo": {"atoms": 8, "mean_bader_charge_e": 0.12}}}, "the leads' deeper relaxed planes": {"lower Mo": {"Mo": {"atoms": 16, "mean_bader_charge_e": 0.02}}, "upper Mo": {"Mo": {"atoms": 12, "mean_bader_charge_e": 0.02}}}, "net_bader_charge_e_per_nm2": {"F": -5.5}}, "notes": ["From the bottom up, the repeat's layers of atoms around the F are 8 Mo / 6 Mo + 4 F / 8 Mo, with 2.3 and 2.3 Å between their mean heights. The plane there that the fewest bonds between the leads' atoms cross has 69% as many as in the lower crystal, counting a bond as fading from 2.81 to 3.14 Å."], "structure": {"about": "The relaxed slab. Its first 16 atoms and its next 16 are perfect crystal, which the lower and the upper lead continue.", "cell_A": [[7.7178, 0.0, 0.0], [2.5726, 7.2764, 0.0], [0.0, 0.0, 34.0]], "atoms_A": [["Mo", 5.145, 3.638, 8.728], ["Mo", 5.145, 6.367, 8.728], ["Mo", 2.573, 1.819, 8.728], ["Mo", 2.573, 4.548, 8.728], ["Mo", 0.0, 0.0, 8.728], ["Mo", 7.718, 2.729, 8.728], ["Mo", 7.718, 5.457, 8.728], ["Mo", 5.145, 0.91, 8.728], ["Mo", 6.432, 4.548, 6.5], ["Mo", 3.859, 0.0, 6.5], ["Mo", 3.859, 2.729, 6.5], ["Mo", 3.859, 5.457, 6.5], ["Mo", 1.286, 0.91, 6.5], ["Mo", 1.286, 3.638, 6.5], ["Mo", 9.004, 6.367, 6.5], ["Mo", 6.432, 1.819, 6.5], ["Mo", 9.004, 6.367, 24.396], ["Mo", 1.287, 3.638, 24.396], ["Mo", 1.287, 0.91, 24.396], ["Mo", 3.859, 5.457, 24.396], ["Mo", 3.859, 2.729, 24.396], ["Mo", 3.859, 0.0, 24.396], ["Mo", 6.432, 4.548, 24.396], ["Mo", 6.432, 1.819, 24.396], ["Mo", 0.0, 0.0, 26.624], ["Mo", 2.573, 4.548, 26.624], ["Mo", 2.573, 1.819, 26.624], ["Mo", 5.145, 6.367, 26.624], ["Mo", 5.145, 3.638, 26.624], ["Mo", 5.145, 0.91, 26.624], ["Mo", 7.718, 5.457, 26.624], ["Mo", 7.718, 2.729, 26.624], ["Mo", 1.301, 0.881, 15.372], ["Mo", 1.276, 3.607, 15.372], ["Mo", 8.986, 6.359, 15.376], ["Mo", 6.451, 1.827, 15.376], ["Mo", 6.443, 4.579, 15.372], ["Mo", 3.845, 0.029, 15.372], ["Mo", 3.845, 2.736, 15.406], ["Mo", 3.873, 5.45, 15.406], ["Mo", 2.576, 1.822, 13.173], ["Mo", 2.563, 4.534, 13.193], ["Mo", 2.559, 7.257, 13.189], ["Mo", 7.719, 2.722, 13.203], ["Mo", 7.716, 5.464, 13.203], ["Mo", 5.159, 0.929, 13.188], ["Mo", 5.155, 3.652, 13.193], ["Mo", 5.142, 6.364, 13.173], ["Mo", 3.858, 2.727, 10.957], ["Mo", 3.86, 5.459, 10.957], ["Mo", 1.288, 0.915, 10.953], ["Mo", 1.282, 3.641, 10.956], ["Mo", 9.005, 6.368, 10.961], ["Mo", 6.431, 1.818, 10.961], ["Mo", 6.436, 4.545, 10.956], ["Mo", 3.858, -0.006, 10.953], ["Mo", 4.965, 3.587, 17.68], ["Mo", 4.9, 0.918, 17.678], ["Mo", 2.818, 7.268, 17.678], ["Mo", 2.752, 4.599, 17.68], ["Mo", 2.55, 1.736, 17.68], ["Mo", 5.168, 6.45, 17.68], ["Mo", 6.437, 4.586, 19.981], ["Mo", 6.452, 1.827, 19.975], ["Mo", 8.983, 6.359, 19.975], ["Mo", 1.28, 3.6, 19.981], ["Mo", 1.303, 0.877, 19.983], ["Mo", 3.875, 5.451, 19.951], ["Mo", 3.843, 2.735, 19.951], ["Mo", 3.842, 0.032, 19.983], ["Mo", 7.718, 5.462, 22.153], ["Mo", 7.718, 2.724, 22.153], ["Mo", 10.274, 7.257, 22.169], ["Mo", 2.558, 4.535, 22.163], ["Mo", 2.578, 1.822, 22.188], ["Mo", 5.14, 6.364, 22.188], ["Mo", 5.16, 3.651, 22.163], ["Mo", 5.161, 0.929, 22.169], ["F", 6.719, 4.701, 17.677], ["F", 8.57, 6.224, 17.682], ["F", 6.866, 1.962, 17.68], ["F", 8.717, 3.485, 17.679]]}, "run_times": ["r²SCAN relaxation of a bulk crystal, in our DFT code (1 atoms): 5 s on 8 vCPUs (AMD EPYC).", "r²SCAN relaxation of the bulk crystals on their common plane lattice, in our DFT code (1 atoms): 8 s on 16 vCPUs (AMD EPYC).", "search for the stack's forms with the learned potentials PET-MAD-XS and PET-MAD, 4 runs (82 atoms): 1,200 to 2,130 s each on 16 vCPUs (AMD EPYC).", "r²SCAN relaxation of the stack, in our DFT code, 13 runs (81 to 84 atoms): 17 to 33 s each on one H200.", "r²SCAN single point of a strained bulk crystal, in our DFT code (1 atoms): 11 s on 16 vCPUs (AMD EPYC).", "r²SCAN single point, in our DFT code, 5 runs (40 to 83 atoms): 24 to 49 s each on one H200.", "search for the weakest cut with the learned potentials PET-MAD-XS and PET-MAD, 2 runs (82 atoms): 202 to 247 s each on 16 vCPUs (AMD EPYC).", "r²SCAN relaxation of one of the parted halves, in our DFT code, 8 runs (40 to 50 atoms): 10 to 17 s each on one H200.", "r²SCAN relaxation of one of the parted halves, in our DFT code, 4 runs (32 to 33 atoms): 57 to 75 s each on 16 vCPUs (AMD EPYC).", "PBEsol relaxation of a bulk crystal, in our DFT code (1 atoms): 7 s on 8 vCPUs (AMD EPYC).", "PBEsol single point, in our DFT code, 3 runs (40 to 82 atoms): 17 to 24 s each on one H200.", "RPBE relaxation of a bulk crystal, in our DFT code (1 atoms): 7 s on 8 vCPUs (AMD EPYC).", "RPBE single point, in our DFT code, 2 runs (40 to 42 atoms): 16 to 17 s each on one H200.", "RPBE single point, in our DFT code (82 atoms): 26 s on one H100.", "r²SCAN transmission in our DFT code, 3 runs (162 to 163 atoms): 81 to 98 s each on one H200.", "PBEsol transmission in our DFT code (162 atoms): 79 s on one H200.", "LAK transmission in our DFT code (162 atoms): 85 s on one H200."]}